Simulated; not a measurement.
{"material": "amorphous SiO₂/largely crystalline HfO₂ with an oxide layer of 50% Al and 50% Be, at 3.6×10¹⁴ cations/cm²", "family": "thinner and thicker dipole layers between amorphous silica and largely crystalline hafnia", "design": {"dopant": "Be", "codopant": "Al", "share": 50, "cations": 4}, "added_cations_1e14_per_cm2": {"Al": 1.81, "Be": 1.81}, "method": "Learned potentials made this structure. NEP89 quenched the two films, and PET-MAD relaxed them, and then, with every mass set to 25 u, melted the middle of the stack at 5000 K, held it at 3200 K for 4.5 ps, cooled it to 1400 K in 9 ps and then to 100 K, and relaxed it. r²SCAN at 500 eV (PAW, Γ point, dipole correction) then relaxed it for up to 12 steps, towards 0.12 eV/Å. Atoms tagged 0 stayed where the potentials put them, and those tagged 2 moved as one body. The undoped stacks' and crystalline oxides' values were calculated beforehand in the DFT code, with the same PAW files. A threshold shift is the vacuum step of a blank, which is the same stack with a layer of HfO₂, less this stack's. The blank's layer has as many cations as this one. What HSE06 adds to the blank is taken from a blank with eight. No cell was tested for whether bonds still join the silica to the hafnia.", "check_against_measurements": "At this dose the method failed its check. With La, Al and Y, mean shifts from the blank were 0.165 V off, where predicting no shift gives 0.166, though the three came out in the measured order. From the stack with no layer, which wasn't the check's zero, they were 0.05 V off. The measured values were interpolated or scaled from other doses, and the other elements and quantities are unchecked at this one. Measured with Al alone, in other stacks: +40 mV for each 10¹⁴/cm² (Suarez-Segovia et al., IEEE Electron Device Letters), and +0.12 V for 0.56 nm of its oxide (Zheng et al., IEEE Transactions on Electron Devices, 2022). No measured shift was compared for Be.", "limits": "There is no silicon channel, gate metal or fixed charge, and the layer was put at the interface by hand. The potentials have no explicit long-range electrostatics. PET-MAD's energies favour large dipoles more than r²SCAN's do, so it probably exaggerates differences between layers. The slab's free faces can set its gap. The melt's height is fixed by an assumed volume for each oxide, which the added thickness mostly repeats.", "note": "This is one small glass. Its step scatters from glass to glass by 0.6 to 1.2 V, depending on the layer, so only the mean of many is a prediction. A state's shares are as the DFT code divides it among the atoms, and another division would give other shares.", "zero_of_the_shifts": "The blank only adds HfO₂ to HfO₂, which should shift nothing, yet its vacuum step lies 0.21 ± 0.05 V from that of the stack with no layer, for an unknown cause. So the zero of these shifts is unsure by about that much, and those from the blank were mostly more negative than the measured ones.", "threshold_shift_of_all_cells_V": {"mean": 0.135, "standard_error": 0.071, "cells": 126, "mean_from_the_stack_with_no_layer": 0.341}, "r2SCAN": {"vacuum_step_hafnia_less_silica_eV": -1.292, "slab_gap_eV": 3.853, "highest_filled_state_shares": {"O": 0.94, "Si": 0.0, "Hf": 0.06, "Al": 0.0, "Be": 0.0}, "lowest_empty_state_shares": {"O": 0.37, "Si": 0.01, "Hf": 0.61, "Al": 0.01, "Be": 0.0}, "threshold_shift_V": -0.051, "largest_force_left_eV_per_angstrom": 0.11, "dopants": {"Al": {"effective_coordination_number": 3.65, "oxygen_bond_angstrom": 1.778, "share_of_its_oxygens_on_Si": 0.62, "share_of_its_oxygens_on_Hf": 0.62}, "Be": {"effective_coordination_number": 3.36, "oxygen_bond_angstrom": 1.612, "share_of_its_oxygens_on_Si": 0.14, "share_of_its_oxygens_on_Hf": 0.86}}, "Si_O_Si_bridges": 43, "oxygens_on_one_Si": 10, "O_O_bonds": 0}, "structure_from_the_learned_potentials": {"cell_angstrom": [10.5, 10.5, 27.0], "elements": "O O O O O Si Si O Si Si Si O Si Si O O O Si O Si Si O O Si Si Si O O O O O Si O O O O O O O O Si O O O Si O O O O O O O O Si O O O Si Si O Si Si Si O Si O Si O O O O O Hf O O O Hf O Hf O O O O O O O Hf O O O Hf Hf O O O O Hf O O O O O O Hf Hf O Hf O Hf O O Hf O O Hf Hf O O Hf O Hf O Hf O Hf O Hf O O Hf O Hf O O Hf O O O O O O O Hf Hf O O Al O Be O Al Be O", "tags": "101011000000111100101101001100010011001110100001010111001011010010110110211222221212112212212221212111111112222111222112211211122212121221211211111111111", "positions_angstrom": [[9.492, 7.227, 9.961], [6.463, 9.793, 5.169], [8.256, 6.155, 12.043], [7.145, 3.904, 5.55], [2.7, 9.552, 12.811], [9.355, 0.742, 8.931], [5.062, 9.721, 6.007], [4.737, 3.018, 6.093], [2.286, 0.317, 6.086], [1.471, 7.931, 7.355], [6.609, 5.971, 8.442], [3.157, 4.156, 7.823], [6.69, 6.355, 11.64], [9.376, 5.907, 10.933], [1.236, 8.18, 8.9], [5.216, 2.299, 10.968], [5.326, 6.929, 8.067], [5.747, 4.28, 6.284], [5.9, 5.354, 12.6], [3.699, 2.698, 7.282], [0.072, 8.447, 9.968], [3.98, 1.258, 13.001], [3.79, 0.089, 5.45], [2.752, 0.521, 12.201], [8.681, 3.822, 6.118], [6.807, 9.943, 8.436], [9.951, 9.928, 9.728], [3.97, 6.114, 18.018], [4.597, 8.189, 5.897], [6.177, 4.528, 7.835], [0.676, 4.201, 8.462], [3.912, 2.023, 10.023], [8.748, 3.639, 7.737], [8.982, 10.395, 5.23], [0.278, 5.588, 11.684], [6.634, 5.983, 10.052], [1.889, 9.407, 6.798], [8.011, 6.479, 7.721], [9.831, 2.125, 9.652], [7.724, 0.761, 8.848], [2.189, 4.372, 9.146], [4.516, 2.015, 8.501], [6.226, 7.874, 11.946], [9.978, 0.842, 7.446], [9.97, 1.032, 5.83], [5.452, 10.163, 7.546], [8.366, 7.775, 5.407], [2.724, 3.168, 10.113], [2.732, 6.909, 7.103], [0.991, 8.059, 11.284], [0.962, 0.732, 5.222], [1.33, 1.256, 12.315], [3.234, 0.65, 10.606], [1.58, 6.505, 11.414], [9.45, 2.54, 5.47], [2.49, 1.681, 6.96], [8.493, 9.177, 12.063], [7.912, 9.303, 5.748], [6.985, 9.253, 11.507], [6.682, 9.22, 9.873], [9.066, 6.73, 6.462], [10.345, 3.925, 14.765], [4.341, 6.862, 6.758], [4.889, 5.607, 5.853], [5.436, 1.474, 12.352], [9.337, 5.275, 5.78], [9.738, 3.616, 8.994], [6.267, 0.089, 12.135], [0.046, 7.358, 6.792], [2.283, 5.75, 10.11], [9.065, 4.582, 10.083], [7.828, 9.237, 7.382], [9.5, 9.392, 20.291], [4.549, 4.055, 16.498], [2.474, 7.714, 15.272], [0.112, 0.642, 20.012], [6.831, 7.642, 21.382], [5.68, 2.392, 21.821], [4.24, 2.39, 20.302], [2.872, 9.383, 21.764], [4.727, 6.117, 15.286], [0.427, 5.892, 21.827], [3.732, 9.378, 18.138], [5.68, 5.895, 21.821], [6.294, 2.386, 13.408], [9.169, 0.546, 16.03], [6.832, 4.142, 21.387], [2.87, 5.887, 21.775], [2.322, 6.748, 12.866], [0.113, 4.14, 20.015], [9.497, 2.392, 20.294], [2.71, 5.698, 14.655], [2.834, 0.64, 19.816], [5.36, 4.14, 20.006], [2.871, 2.382, 21.78], [0.838, 7.639, 17.453], [9.498, 5.892, 20.29], [6.794, 9.282, 17.66], [0.428, 2.389, 21.831], [1.909, 5.334, 16.578], [6.739, 2.306, 18.033], [6.722, 0.838, 15.856], [9.217, 5.789, 18.157], [5.356, 2.182, 16.594], [10.412, 6.122, 16.557], [0.459, 5.433, 14.553], [10.253, 9.365, 16.272], [5.361, 7.638, 19.996], [4.243, 5.888, 20.301], [2.837, 7.628, 19.816], [8.119, 2.396, 21.759], [7.692, 7.575, 17.743], [9.196, 2.389, 18.19], [4.116, 2.333, 18.272], [1.58, 7.637, 21.401], [1.578, 4.137, 21.407], [8.088, 4.142, 19.802], [0.126, 9.008, 14.121], [5.505, 4.506, 14.289], [8.087, 0.646, 19.802], [6.828, 0.643, 21.385], [6.629, 5.885, 17.366], [2.697, 0.755, 17.615], [8.119, 9.393, 21.752], [2.87, 3.965, 17.752], [1.652, 2.497, 17.586], [7.894, 0.518, 17.68], [2.835, 4.13, 19.823], [0.429, 9.39, 21.828], [4.244, 9.388, 20.293], [1.525, 9.972, 16.687], [1.58, 0.638, 21.403], [3.659, 4.178, 13.854], [0.116, 7.643, 20.007], [8.04, 3.9, 17.659], [5.68, 9.392, 21.815], [8.12, 5.896, 21.754], [9.031, 7.58, 16.142], [8.09, 7.64, 19.8], [9.318, 9.444, 18.132], [3.884, 1.007, 16.108], [5.358, 0.642, 20.0], [7.891, 1.761, 14.548], [2.808, 7.797, 17.441], [9.282, 0.723, 13.423], [9.284, 3.218, 13.724], [0.159, 1.846, 13.382], [0.964, 2.776, 14.664], [5.098, 5.671, 16.877], [9.545, 4.206, 16.177], [1.81, 8.438, 13.731], [9.474, 9.678, 13.131], [6.986, 3.468, 15.627]]}, "structure_after_r2SCAN": {"cell_angstrom": [10.5, 10.5, 27.0], "elements": "O O O O O Si Si O Si Si Si O Si Si O O O Si O Si Si O O Si Si Si O O O O O Si O O O O O O O O Si O O O Si O O O O O O O O Si O O O Si Si O Si Si Si O Si O Si O O O O O Hf O O O Hf O Hf O O O O O O O Hf O O O Hf Hf O O O O Hf O O O O O O Hf Hf O Hf O Hf O O Hf O O Hf Hf O O Hf O Hf O Hf O Hf O Hf O O Hf O Hf O O Hf O O O O O O O Hf Hf O O Al O Be O Al Be O", "tags": "101011000000111100101101001100010011001110100001010111001011010010110110211222221212112212212221212111111112222111222112211211122212121221211211111111111", "positions_angstrom": [[9.472, 7.203, 9.906], [6.463, 9.793, 5.169], [8.266, 6.164, 12.035], [7.145, 3.904, 5.55], [2.652, 9.448, 12.707], [9.354, 0.743, 8.931], [5.062, 9.721, 6.007], [4.737, 3.018, 6.093], [2.286, 0.317, 6.086], [1.471, 7.931, 7.355], [6.609, 5.971, 8.442], [3.157, 4.156, 7.823], [6.696, 6.333, 11.633], [9.347, 5.892, 10.889], [1.231, 8.182, 8.898], [5.162, 2.244, 10.941], [5.326, 6.929, 8.067], [5.747, 4.28, 6.284], [5.918, 5.293, 12.554], [3.699, 2.698, 7.282], [0.037, 8.432, 9.939], [3.89, 1.15, 12.921], [3.79, 0.089, 5.45], [2.687, 0.411, 12.091], [8.681, 3.822, 6.118], [6.807, 9.943, 8.436], [9.937, 9.919, 9.71], [3.794, 5.883, 17.847], [4.597, 8.189, 5.897], [6.177, 4.528, 7.835], [0.676, 4.201, 8.462], [3.868, 1.98, 9.994], [8.748, 3.639, 7.737], [8.982, 10.395, 5.23], [0.274, 5.533, 11.568], [6.65, 5.983, 10.045], [1.889, 9.407, 6.798], [8.011, 6.479, 7.721], [9.837, 2.123, 9.651], [7.722, 0.752, 8.862], [2.188, 4.349, 9.131], [4.516, 2.015, 8.501], [6.167, 7.832, 11.936], [9.978, 0.842, 7.446], [9.97, 1.032, 5.83], [5.452, 10.163, 7.546], [8.366, 7.775, 5.407], [2.685, 3.125, 10.093], [2.732, 6.909, 7.103], [0.936, 8.019, 11.258], [0.962, 0.732, 5.222], [1.25, 1.116, 12.147], [3.206, 0.577, 10.512], [1.559, 6.474, 11.321], [9.45, 2.54, 5.47], [2.49, 1.681, 6.96], [8.451, 9.083, 11.952], [7.912, 9.303, 5.748], [6.929, 9.197, 11.466], [6.626, 9.192, 9.844], [9.066, 6.73, 6.462], [10.209, 3.825, 14.54], [4.341, 6.862, 6.758], [4.889, 5.607, 5.853], [5.351, 1.392, 12.302], [9.337, 5.275, 5.78], [9.734, 3.612, 8.991], [6.247, 0.041, 12.122], [0.046, 7.358, 6.792], [2.313, 5.739, 10.05], [9.011, 4.562, 10.061], [7.828, 9.237, 7.382], [9.251, 9.176, 20.07], [4.36, 3.854, 16.25], [2.362, 7.576, 15.136], [-0.136, 0.426, 19.79], [6.583, 7.426, 21.16], [5.431, 2.176, 21.6], [3.992, 2.174, 20.08], [2.623, 9.167, 21.542], [4.568, 5.981, 15.165], [0.179, 5.676, 21.606], [3.523, 9.164, 17.932], [5.432, 5.679, 21.6], [6.163, 2.325, 13.36], [8.984, 0.363, 15.834], [6.584, 3.926, 21.166], [2.622, 5.671, 21.554], [2.295, 6.678, 12.763], [-0.135, 3.924, 19.793], [9.248, 2.176, 20.072], [2.592, 5.56, 14.5], [2.586, 0.424, 19.595], [5.112, 3.924, 19.784], [2.623, 2.166, 21.559], [0.639, 7.491, 17.224], [9.25, 5.676, 20.068], [6.572, 9.073, 17.415], [0.18, 2.173, 21.61], [1.74, 5.193, 16.406], [6.521, 2.081, 17.834], [6.566, 0.677, 15.628], [9.018, 5.594, 17.936], [5.172, 1.988, 16.374], [10.217, 5.966, 16.349], [0.294, 5.346, 14.362], [10.068, 9.175, 16.074], [5.113, 7.422, 19.774], [3.994, 5.672, 20.079], [2.589, 7.412, 19.594], [7.87, 2.18, 21.538], [7.498, 7.39, 17.512], [8.987, 2.176, 17.96], [3.915, 2.135, 18.045], [1.332, 7.421, 21.179], [1.33, 3.921, 21.186], [7.839, 3.926, 19.581], [0.036, 8.875, 13.968], [5.399, 4.378, 14.165], [7.839, 0.43, 19.58], [6.58, 0.427, 21.163], [6.438, 5.688, 17.169], [2.521, 0.548, 17.389], [7.87, 9.177, 21.53], [2.671, 3.748, 17.526], [1.471, 2.295, 17.309], [7.669, 0.311, 17.462], [2.587, 3.914, 19.602], [0.18, 9.174, 21.607], [3.996, 9.172, 20.072], [1.314, 9.828, 16.467], [1.332, 0.422, 21.181], [3.572, 4.116, 13.611], [-0.133, 7.427, 19.785], [7.861, 3.699, 17.435], [5.432, 9.176, 21.593], [7.871, 5.68, 21.532], [8.834, 7.39, 15.912], [7.841, 7.424, 19.578], [9.08, 9.22, 17.918], [3.741, 0.759, 15.905], [5.11, 0.426, 19.778], [7.821, 1.606, 14.411], [2.628, 7.565, 17.267], [9.23, 0.618, 13.265], [9.164, 3.102, 13.498], [0.068, 1.768, 13.162], [0.88, 2.733, 14.409], [4.914, 5.484, 16.713], [9.418, 4.022, 15.963], [1.738, 8.339, 13.612], [9.44, 9.579, 12.994], [6.887, 3.314, 15.511]]}, "run_times": ["melt and quench of 2 cells with the learned potential PET-MAD, 64 runs (153 atoms): 2,022 to 5,559 s each on 4 vCPUs (AMD EPYC, Intel Xeon).", "r²SCAN relaxation, 128 runs (153 atoms): 87 to 717 s each on 16 vCPUs (AMD EPYC, Intel Xeon).", "HSE06 single point, 4 runs (153 atoms): 352 to 826 s each on 16 vCPUs (AMD EPYC, Intel Xeon)."]}